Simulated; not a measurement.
{"material": "amorphous La₀.₇Lu₀.₃O₁.₀₉N₀.₂₇ on GaN", "family": "amorphous insulators on GaN and silicon carbide", "design": {"channel": "GaN", "host": "La", "guest": "Lu", "share": 0.3, "nitrogen": 0.2}, "what": "one periodic stack of amorphous La₀.₇Lu₀.₃O₁.₀₉N₀.₂₇ and GaN(0001), with two interfaces", "formula": "Ga120La30Lu13H18N133O54", "method": "Quenched from the melt with the learned potential PET-MAD, and partly relaxed in r²SCAN with the channel's inner planes held. The barriers use this stack's line-up, HSE06 edges for the channel, and dielectric-dependent PBE0 edges for the vibrating glass. The channel is two mirrored halves, whose backs are capped with hydrogen and face each other across a gap.", "check_against_measurements": {"summary": "Barriers for holes were compared with 18 photoemission values from three groups, mostly of simple oxides on GaN. A change of insulator within one group's values was 0.63 eV off, against 1.03 eV for predicting no change, but among the metal oxides alone it was hardly better than predicting no change. Barriers for electrons failed the same check (1.6 eV off, no better than no change), and oxynitrides, the interface's own dipole and the other properties are unchecked.", "properties": {"barrier for holes": {"bar": "missed, with an error in a change of 0.63 eV, where 0.5 was allowed and predicting no change gives 1.03", "least_change_taken_as_resolved": "0.65 eV"}}, "failed": {"barrier for electrons": "an error in a change of 1.63 eV, against a bar of 0.50 and 1.60 for predicting no change"}}, "known_limit": "Against 12 measured cases on GaN and SiC, ten of this method's conduction edges were within about 0.8 eV, as often high as low. MgO's was about 3 eV too low, and that of an oxide of Al and Ti 1.5 eV too high. So a change in the barrier for electrons between insulators was no better than predicting none.", "caveats": ["By our own rule, a cell is partly crystallised if its cations' strongest Bragg peak is over half a perfect crystal's. Glassy ones have 0.15 to 0.4 of it, and some lie between.", "The hybrid's gaps of these glasses can miss those of real films by about 2 eV either way. Silica's is 9.9 eV against a measured 8.9 (Afanas'ev and Stesmans, 2000), and MgO's barriers on GaN are 2.3 eV for holes and 0.1 for electrons, against a measured 1.2 and 2.8 (Supardan and colleagues, 2019)."], "against_photoemission": "This very pair wasn't compared. In the check's La₂O₃ on GaN, the barrier for holes is 0.97 eV below one group's measured value. Nitrogen moves the valence edge, and this design may miss by another amount.", "quench_ps": 13.8, "partly_crystallised": false, "strongest_bragg_peak_of_the_cations": 0.246, "barriers_ev": {"electrons": 1.198, "holes": -0.853}, "r2scan_gap_at_one_k_point_ev": 1.102, "largest_force_left_ev_angstrom": 0.182, "structure_from_learned_potential": {"lattice_angstrom": [[9.567, 5.524, 0.0], [-9.567, 5.524, 0.0], [0.0, 0.0, 48.897]], "sites_fractional": [["Ga", 0.9803, 0.4868, 0.5721], ["Ga", 0.1645, 0.8389, 0.576], ["Ga", 0.991, 0.0175, 0.5734], ["Ga", 0.1418, 0.3126, 0.5736], ["Ga", 0.3224, 0.6581, 0.5752], ["Ga", 0.3196, 0.1705, 0.578], ["Ga", 0.4933, 0.4956, 0.5754], ["Ga", 0.6744, 0.8339, 0.5722], ["Ga", 0.5065, 0.9978, 0.5765], ["Ga", 0.6512, 0.3232, 0.5728], ["Ga", 0.829, 0.6703, 0.5661], ["Ga", 0.8477, 0.1654, 0.5702], ["N", 0.1551, 0.6641, 0.563], ["N", 0.3368, 0.0034, 0.5642], ["N", 0.1643, 0.163, 0.5583], ["N", 0.3205, 0.4893, 0.5633], ["N", 0.4956, 0.8252, 0.5629], ["N", 0.4887, 0.3292, 0.5611], ["N", 0.6574, 0.6597, 0.5595], ["N", 0.8243, 0.9934, 0.5562], ["N", 0.6715, 0.1642, 0.5616], ["N", 0.8198, 0.4973, 0.5603], ["N", 0.9974, 0.8418, 0.5629], ["N", 0.9979, 0.3405, 0.5569], ["Ga", 0.1656, 0.6664, 0.5215], ["Ga", 0.3348, 0.0022, 0.5225], ["Ga", 0.1677, 0.1669, 0.5198], ["Ga", 0.331, 0.4979, 0.5218], ["Ga", 0.4994, 0.8328, 0.5215], ["Ga", 0.497, 0.3324, 0.5212], ["Ga", 0.6631, 0.6655, 0.5195], ["Ga", 0.8329, 0.9992, 0.5182], ["Ga", 0.6674, 0.1656, 0.5209], ["Ga", 0.8318, 0.4979, 0.5195], ["Ga", 0.0026, 0.8374, 0.5206], ["Ga", 0.0007, 0.3342, 0.5186], ["N", 0.0, 0.5, 0.5076], ["N", 0.1667, 0.8333, 0.5076], ["N", 0.0, 0.0, 0.5076], ["N", 0.1667, 0.3333, 0.5076], ["N", 0.3333, 0.6667, 0.5076], ["N", 0.3333, 0.1667, 0.5076], ["N", 0.5, 0.5, 0.5076], ["N", 0.6667, 0.8333, 0.5076], ["N", 0.5, 0.0, 0.5076], ["N", 0.6667, 0.3333, 0.5076], ["N", 0.8333, 0.6667, 0.5076], ["N", 0.8333, 0.1667, 0.5076], ["Ga", 0.0, 0.5, 0.4676], ["Ga", 0.1667, 0.8333, 0.4676], ["Ga", 0.0, 0.0, 0.4676], ["Ga", 0.1667, 0.3333, 0.4676], ["Ga", 0.3333, 0.6667, 0.4676], ["Ga", 0.3333, 0.1667, 0.4676], ["Ga", 0.5, 0.5, 0.4676], ["Ga", 0.6667, 0.8333, 0.4676], ["Ga", 0.5, 0.0, 0.4676], ["Ga", 0.6667, 0.3333, 0.4676], ["Ga", 0.8333, 0.6667, 0.4676], ["Ga", 0.8333, 0.1667, 0.4676], ["N", 0.1667, 0.6667, 0.4545], ["N", 0.3333, 1.0, 0.4545], ["N", 0.1667, 0.1667, 0.4545], ["N", 0.3333, 0.5, 0.4545], ["N", 0.5, 0.8333, 0.4545], ["N", 0.5, 0.3333, 0.4545], ["N", 0.6667, 0.6667, 0.4545], ["N", 0.8333, 1.0, 0.4545], ["N", 0.6667, 0.1667, 0.4545], ["N", 0.8333, 0.5, 0.4545], ["N", 0.0, 0.8333, 0.4545], ["N", 1.0, 0.3333, 0.4545], ["Ga", 0.1667, 0.6667, 0.4145], ["Ga", 0.3333, 1.0, 0.4145], ["Ga", 0.1667, 0.1667, 0.4145], ["Ga", 0.3333, 0.5, 0.4145], ["Ga", 0.5, 0.8333, 0.4145], ["Ga", 0.5, 0.3333, 0.4145], ["Ga", 0.6667, 0.6667, 0.4145], ["Ga", 0.8333, 1.0, 0.4145], ["Ga", 0.6667, 0.1667, 0.4145], ["Ga", 0.8333, 0.5, 0.4145], ["Ga", 0.0, 0.8333, 0.4145], ["Ga", 1.0, 0.3333, 0.4145], ["N", 0.0, 0.5, 0.4014], ["N", 0.1667, 0.8333, 0.4014], ["N", 0.0, 0.0, 0.4014], ["N", 0.1667, 0.3333, 0.4014], ["N", 0.3333, 0.6667, 0.4014], ["N", 0.3333, 0.1667, 0.4014], ["N", 0.5, 0.5, 0.4014], ["N", 0.6667, 0.8333, 0.4014], ["N", 0.5, 0.0, 0.4014], ["N", 0.6667, 0.3333, 0.4014], ["N", 0.8333, 0.6667, 0.4014], ["N", 0.8333, 0.1667, 0.4014], ["Ga", 0.0, 0.5, 0.3614], ["Ga", 0.1667, 0.8333, 0.3614], ["Ga", 0.0, 0.0, 0.3614], ["Ga", 0.1667, 0.3333, 0.3614], ["Ga", 0.3333, 0.6667, 0.3614], ["Ga", 0.3333, 0.1667, 0.3614], ["Ga", 0.5, 0.5, 0.3614], ["Ga", 0.6667, 0.8333, 0.3614], ["Ga", 0.5, 0.0, 0.3614], ["Ga", 0.6667, 0.3333, 0.3614], ["Ga", 0.8333, 0.6667, 0.3614], ["Ga", 0.8333, 0.1667, 0.3614], ["N", 0.1667, 0.6667, 0.3483], ["N", 0.3333, 1.0, 0.3483], ["N", 0.1667, 0.1667, 0.3483], ["N", 0.3333, 0.5, 0.3483], ["N", 0.5, 0.8333, 0.3483], ["N", 0.5, 0.3333, 0.3483], ["N", 0.6667, 0.6667, 0.3483], ["N", 0.8333, 1.0, 0.3483], ["N", 0.6667, 0.1667, 0.3483], ["N", 0.8333, 0.5, 0.3483], ["N", 0.0, 0.8333, 0.3483], ["N", 1.0, 0.3333, 0.3483], ["H", 0.3333, 1.0, 0.3274], ["H", 0.1667, 0.1667, 0.3274], ["H", 0.3333, 0.5, 0.3274], ["H", 0.5, 0.8333, 0.3274], ["H", 0.6667, 0.6667, 0.3274], ["H", 0.6667, 0.1667, 0.3274], ["H", 0.8333, 0.5, 0.3274], ["H", 0.0, 0.8333, 0.3274], ["H", 1.0, 0.3333, 0.3274], ["Ga", 0.9993, 0.493, 0.9997], ["Ga", 0.1725, 0.8307, 0.9962], ["Ga", 0.0009, 0.9959, 0.007], ["Ga", 0.1694, 0.3339, 0.9988], ["Ga", 0.3552, 0.67, 0.9983], ["Ga", 0.3338, 0.1687, 0.9963], ["Ga", 0.5062, 0.5228, 0.9997], ["Ga", 0.654, 0.8153, 0.0005], ["Ga", 0.5003, 0.0068, 0.9988], ["Ga", 0.6695, 0.3405, 0.0091], ["Ga", 0.8367, 0.6699, 0.0011], ["Ga", 0.8334, 0.1606, 0.0005], ["N", 0.1745, 0.6615, 0.0105], ["N", 0.3346, 0.0054, 0.0118], ["N", 0.1683, 0.1666, 0.0122], ["N", 0.3319, 0.4966, 0.0136], ["N", 0.5033, 0.8445, 0.0136], ["N", 0.4998, 0.3421, 0.0104], ["N", 0.6743, 0.6668, 0.0163], ["N", 0.8276, 0.9889, 0.0125], ["N", 0.6697, 0.1707, 0.0132], ["N", 0.8399, 0.5049, 0.0145], ["N", 0.0069, 0.8321, 0.0134], ["N", 0.0006, 0.327, 0.013], ["Ga", 0.1687, 0.6666, 0.0516], ["Ga", 0.3329, 0.0001, 0.0519], ["Ga", 0.1688, 0.1687, 0.0533], ["Ga", 0.3326, 0.5002, 0.0533], ["Ga", 0.4994, 0.8344, 0.0533], ["Ga", 0.4968, 0.3344, 0.0532], ["Ga", 0.6676, 0.6666, 0.0547], ["Ga", 0.8309, 0.9979, 0.0537], ["Ga", 0.6664, 0.1642, 0.054], ["Ga", 0.8369, 0.5032, 0.0546], ["Ga", 0.0015, 0.8315, 0.0537], ["Ga", 0.0008, 0.3332, 0.0529], ["N", 0.0, 0.5, 0.0662], ["N", 0.1667, 0.8333, 0.0662], ["N", 0.0, 0.0, 0.0662], ["N", 0.1667, 0.3333, 0.0662], ["N", 0.3333, 0.6667, 0.0662], ["N", 0.3333, 0.1667, 0.0662], ["N", 0.5, 0.5, 0.0662], ["N", 0.6667, 0.8333, 0.0662], ["N", 0.5, 0.0, 0.0662], ["N", 0.6667, 0.3333, 0.0662], ["N", 0.8333, 0.6667, 0.0662], ["N", 0.8333, 0.1667, 0.0662], ["Ga", 0.0, 0.5, 0.1062], ["Ga", 0.1667, 0.8333, 0.1062], ["Ga", 0.0, 0.0, 0.1062], ["Ga", 0.1667, 0.3333, 0.1062], ["Ga", 0.3333, 0.6667, 0.1062], ["Ga", 0.3333, 0.1667, 0.1062], ["Ga", 0.5, 0.5, 0.1062], ["Ga", 0.6667, 0.8333, 0.1062], ["Ga", 0.5, 0.0, 0.1062], ["Ga", 0.6667, 0.3333, 0.1062], ["Ga", 0.8333, 0.6667, 0.1062], ["Ga", 0.8333, 0.1667, 0.1062], ["N", 0.1667, 0.6667, 0.1193], ["N", 0.3333, 1.0, 0.1193], ["N", 0.1667, 0.1667, 0.1193], ["N", 0.3333, 0.5, 0.1193], ["N", 0.5, 0.8333, 0.1193], ["N", 0.5, 0.3333, 0.1193], ["N", 0.6667, 0.6667, 0.1193], ["N", 0.8333, 1.0, 0.1193], ["N", 0.6667, 0.1667, 0.1193], ["N", 0.8333, 0.5, 0.1193], ["N", 0.0, 0.8333, 0.1193], ["N", 1.0, 0.3333, 0.1193], ["Ga", 0.1667, 0.6667, 0.1593], ["Ga", 0.3333, 1.0, 0.1593], ["Ga", 0.1667, 0.1667, 0.1593], ["Ga", 0.3333, 0.5, 0.1593], ["Ga", 0.5, 0.8333, 0.1593], ["Ga", 0.5, 0.3333, 0.1593], ["Ga", 0.6667, 0.6667, 0.1593], ["Ga", 0.8333, 1.0, 0.1593], ["Ga", 0.6667, 0.1667, 0.1593], ["Ga", 0.8333, 0.5, 0.1593], ["Ga", 0.0, 0.8333, 0.1593], ["Ga", 1.0, 0.3333, 0.1593], ["N", 0.0, 0.5, 0.1724], ["N", 0.1667, 0.8333, 0.1724], ["N", 0.0, 0.0, 0.1724], ["N", 0.1667, 0.3333, 0.1724], ["N", 0.3333, 0.6667, 0.1724], ["N", 0.3333, 0.1667, 0.1724], ["N", 0.5, 0.5, 0.1724], ["N", 0.6667, 0.8333, 0.1724], ["N", 0.5, 0.0, 0.1724], ["N", 0.6667, 0.3333, 0.1724], ["N", 0.8333, 0.6667, 0.1724], ["N", 0.8333, 0.1667, 0.1724], ["Ga", 0.0, 0.5, 0.2125], ["Ga", 0.1667, 0.8333, 0.2125], ["Ga", 0.0, 0.0, 0.2125], ["Ga", 0.1667, 0.3333, 0.2125], ["Ga", 0.3333, 0.6667, 0.2125], ["Ga", 0.3333, 0.1667, 0.2125], ["Ga", 0.5, 0.5, 0.2125], ["Ga", 0.6667, 0.8333, 0.2125], ["Ga", 0.5, 0.0, 0.2125], ["Ga", 0.6667, 0.3333, 0.2125], ["Ga", 0.8333, 0.6667, 0.2125], ["Ga", 0.8333, 0.1667, 0.2125], ["N", 0.1667, 0.6667, 0.2256], ["N", 0.3333, 1.0, 0.2256], ["N", 0.1667, 0.1667, 0.2256], ["N", 0.3333, 0.5, 0.2256], ["N", 0.5, 0.8333, 0.2256], ["N", 0.5, 0.3333, 0.2256], ["N", 0.6667, 0.6667, 0.2256], ["N", 0.8333, 1.0, 0.2256], ["N", 0.6667, 0.1667, 0.2256], ["N", 0.8333, 0.5, 0.2256], ["N", 0.0, 0.8333, 0.2256], ["N", 1.0, 0.3333, 0.2256], ["H", 0.3333, 1.0, 0.2464], ["H", 0.1667, 0.1667, 0.2464], ["H", 0.3333, 0.5, 0.2464], ["H", 0.5, 0.8333, 0.2464], ["H", 0.6667, 0.6667, 0.2464], ["H", 0.6667, 0.1667, 0.2464], ["H", 0.8333, 0.5, 0.2464], ["H", 0.0, 0.8333, 0.2464], ["H", 1.0, 0.3333, 0.2464], ["O", 0.7295, 0.6021, 0.786], ["Lu", 0.8058, 0.2221, 0.7479], ["La", 0.9872, 0.9635, 0.8954], ["La", 0.5881, 0.7495, 0.853], ["La", 0.7606, 0.9666, 0.694], ["La", 0.8916, 0.6036, 0.7541], ["O", 0.3085, 0.6502, 0.614], ["La", 0.1722, 0.1248, 0.7013], ["O", 0.1168, 0.222, 0.839], ["O", 0.6412, 0.5809, 0.8474], ["O", 0.541, 0.8579, 0.6746], ["La", 0.7014, 0.4761, 0.6395], ["Lu", 0.2782, 0.2864, 0.9275], ["O", 0.7239, 0.2961, 0.7823], ["O", 0.4488, 0.9026, 0.9024], ["O", 0.4529, 0.8289, 0.778], ["O", 0.0858, 0.8167, 0.8999], ["O", 0.8206, 0.4814, 0.8363], ["N", 0.7306, 0.3032, 0.6628], ["O", 0.8145, 0.6657, 0.9643], ["La", 0.9451, 0.3509, 0.6824], ["O", 0.5153, 0.5183, 0.6132], ["O", 0.3885, 0.4686, 0.7686], ["N", 0.9666, 0.8216, 0.7299], ["O", 0.933, 0.4377, 0.9642], ["N", 0.3383, 0.0408, 0.685], ["O", 0.6919, 0.8581, 0.7385], ["O", 0.1551, 0.1211, 0.751], ["N", 0.1803, 0.9102, 0.8368], ["O", 0.6208, 0.2892, 0.6096], ["La", 0.5797, 0.7008, 0.7782], ["O", 0.1591, 0.8286, 0.6144], ["O", 0.1307, 0.5596, 0.8468], ["La", 0.177, 0.9577, 0.7857], ["O", 0.7385, 0.5009, 0.9204], ["O", 0.4544, 0.8796, 0.8416], ["La", 0.5939, 0.4192, 0.8844], ["O", 0.5065, 0.2272, 0.8517], ["O", 0.9366, 0.1519, 0.7208], ["N", 0.0516, 0.6919, 0.7887], ["Lu", 0.1096, 0.6228, 0.6249], ["O", 0.1755, 0.3371, 0.961], ["O", 0.8576, 0.1219, 0.7798], ["La", 0.3541, 0.0413, 0.636], ["O", 0.8711, 0.8993, 0.8548], ["Lu", 0.3447, 0.3732, 0.6407], ["La", 0.6038, 0.1037, 0.875], ["O", 0.2437, 0.1251, 0.8943], ["N", 0.1662, 0.8239, 0.9588], ["Lu", 0.0158, 0.1077, 0.6381], ["O", 0.1475, 0.2751, 0.6626], ["Lu", 0.5595, 0.2212, 0.6929], ["N", 0.9828, 0.1681, 0.5974], ["O", 0.3926, 0.0423, 0.7611], ["O", 0.5446, 0.0025, 0.6146], ["O", 0.3372, 0.186, 0.9585], ["La", 0.9212, 0.3797, 0.8125], ["O", 0.9785, 0.9679, 0.6713], ["O", 0.954, 0.9265, 0.794], ["La", 0.5467, 0.7573, 0.6318], ["O", 0.4067, 0.5647, 0.6649], ["Lu", 0.6467, 0.6295, 0.9383], ["La", 0.3058, 0.6884, 0.6812], ["N", 0.0685, 0.5967, 0.6672], ["La", 0.9731, 0.7664, 0.6852], ["La", 0.5986, 0.0296, 0.8063], ["Lu", 0.277, 0.1322, 0.8479], ["La", 0.3207, 0.9955, 0.9302], ["La", 0.688, 0.2783, 0.9428], ["O", 0.5209, 0.0365, 0.961], ["O", 0.4622, 0.4706, 0.9144], ["La", 0.1824, 0.4247, 0.7432], ["O", 0.0686, 0.2147, 0.9093], ["N", 0.5247, 0.6787, 0.9716], ["La", 0.5333, 0.5298, 0.7008], ["O", 0.3124, 0.3532, 0.7162], ["O", 0.5908, 0.3774, 0.7224], ["Lu", 0.99, 0.3028, 0.9401], ["O", 0.534, 0.2123, 0.9094], ["O", 0.8478, 0.1299, 0.6548], ["N", 0.7774, 0.1803, 0.9104], ["N", 0.268, 0.1748, 0.6158], ["La", 0.9887, 0.6384, 0.935], ["O", 0.647, 0.1118, 0.718], ["O", 0.9486, 0.4191, 0.731], ["La", 0.6067, 0.3957, 0.8141], ["La", 0.6452, 0.9484, 0.9348], ["Lu", 0.9214, 0.9859, 0.7536], ["La", 0.908, 0.7246, 0.8264], ["La", 0.2545, 0.6871, 0.8075], ["O", 0.4922, 0.3547, 0.6654], ["La", 0.4048, 0.2676, 0.7562], ["O", 0.6807, 0.8719, 0.8135], ["O", 0.3095, 0.6521, 0.7253], ["O", 0.8208, 0.1331, 0.9635], ["Lu", 0.2742, 0.3846, 0.8103], ["Lu", 0.9036, 0.0502, 0.8226], ["O", 0.418, 0.5979, 0.8204], ["La", 0.2311, 0.7815, 0.8707], ["O", 0.9322, 0.4428, 0.6094], ["O", 0.0512, 0.4779, 0.9107], ["N", 0.7965, 0.1674, 0.8391], ["O", 0.1393, 0.4431, 0.7891], ["La", 0.0076, 0.3309, 0.8757], ["N", 0.3527, 0.2377, 0.8056], ["O", 0.7381, 0.8149, 0.9148], ["La", 0.4439, 0.9118, 0.7353], ["O", 0.7412, 0.846, 0.6075], ["O", 0.736, 0.648, 0.6733], ["Lu", 0.7422, 0.1971, 0.6265]]}, "structure_after_r2scan": {"lattice_angstrom": [[9.567, 5.524, 0.0], [-9.567, 5.524, 0.0], [0.0, 0.0, 48.897]], "sites_fractional": [["Ga", 0.9862, 0.4933, 0.5726], ["Ga", 0.1691, 0.8402, 0.5764], ["Ga", 0.9759, 0.005, 0.5765], ["Ga", 0.1391, 0.3104, 0.5744], ["Ga", 0.3317, 0.6604, 0.5766], ["Ga", 0.318, 0.1707, 0.5782], ["Ga", 0.497, 0.4963, 0.5747], ["Ga", 0.6778, 0.8344, 0.5708], ["Ga", 0.5148, 0.9992, 0.577], ["Ga", 0.6526, 0.3217, 0.5731], ["Ga", 0.829, 0.6746, 0.5681], ["Ga", 0.8487, 0.1694, 0.5693], ["N", 0.1628, 0.6666, 0.5632], ["N", 0.3419, 0.0054, 0.5646], ["N", 0.1561, 0.1568, 0.5597], ["N", 0.3224, 0.4885, 0.5635], ["N", 0.5003, 0.8266, 0.5625], ["N", 0.4901, 0.3282, 0.5611], ["N", 0.6578, 0.6599, 0.5584], ["N", 0.8254, 0.9981, 0.5557], ["N", 0.6731, 0.1658, 0.5607], ["N", 0.8212, 0.5, 0.5612], ["N", 0.0009, 0.8406, 0.5627], ["N", 0.0002, 0.3442, 0.5569], ["Ga", 0.1668, 0.667, 0.5221], ["Ga", 0.3356, 0.0025, 0.523], ["Ga", 0.1661, 0.1656, 0.521], ["Ga", 0.3308, 0.4977, 0.5223], ["Ga", 0.4997, 0.8328, 0.5217], ["Ga", 0.4973, 0.3322, 0.5214], ["Ga", 0.6641, 0.6652, 0.5192], ["Ga", 0.8338, 0.9999, 0.5181], ["Ga", 0.6672, 0.1656, 0.5208], ["Ga", 0.8316, 0.4988, 0.5204], ["Ga", 0.0029, 0.8375, 0.5213], ["Ga", 0.0013, 0.335, 0.5188], ["N", 0.0, 0.5, 0.5076], ["N", 0.1667, 0.8333, 0.5076], ["N", 0.0, 0.0, 0.5076], ["N", 0.1667, 0.3333, 0.5076], ["N", 0.3333, 0.6667, 0.5076], ["N", 0.3333, 0.1667, 0.5076], ["N", 0.5, 0.5, 0.5076], ["N", 0.6667, 0.8333, 0.5076], ["N", 0.5, 0.0, 0.5076], ["N", 0.6667, 0.3333, 0.5076], ["N", 0.8333, 0.6667, 0.5076], ["N", 0.8333, 0.1667, 0.5076], ["Ga", 0.0, 0.5, 0.4676], ["Ga", 0.1667, 0.8333, 0.4676], ["Ga", 0.0, 0.0, 0.4676], ["Ga", 0.1667, 0.3333, 0.4676], ["Ga", 0.3333, 0.6667, 0.4676], ["Ga", 0.3333, 0.1667, 0.4676], ["Ga", 0.5, 0.5, 0.4676], ["Ga", 0.6667, 0.8333, 0.4676], ["Ga", 0.5, 0.0, 0.4676], ["Ga", 0.6667, 0.3333, 0.4676], ["Ga", 0.8333, 0.6667, 0.4676], ["Ga", 0.8333, 0.1667, 0.4676], ["N", 0.1667, 0.6667, 0.4545], ["N", 0.3333, 1.0, 0.4545], ["N", 0.1667, 0.1667, 0.4545], ["N", 0.3333, 0.5, 0.4545], ["N", 0.5, 0.8333, 0.4545], ["N", 0.5, 0.3333, 0.4545], ["N", 0.6667, 0.6667, 0.4545], ["N", 0.8333, 1.0, 0.4545], ["N", 0.6667, 0.1667, 0.4545], ["N", 0.8333, 0.5, 0.4545], ["N", 0.0, 0.8333, 0.4545], ["N", 1.0, 0.3333, 0.4545], ["Ga", 0.1667, 0.6667, 0.4145], ["Ga", 0.3333, 1.0, 0.4145], ["Ga", 0.1667, 0.1667, 0.4145], ["Ga", 0.3333, 0.5, 0.4145], ["Ga", 0.5, 0.8333, 0.4145], ["Ga", 0.5, 0.3333, 0.4145], ["Ga", 0.6667, 0.6667, 0.4145], ["Ga", 0.8333, 1.0, 0.4145], ["Ga", 0.6667, 0.1667, 0.4145], ["Ga", 0.8333, 0.5, 0.4145], ["Ga", 0.0, 0.8333, 0.4145], ["Ga", 1.0, 0.3333, 0.4145], ["N", 0.0, 0.5, 0.4014], ["N", 0.1667, 0.8333, 0.4014], ["N", 0.0, 0.0, 0.4014], ["N", 0.1667, 0.3333, 0.4014], ["N", 0.3333, 0.6667, 0.4014], ["N", 0.3333, 0.1667, 0.4014], ["N", 0.5, 0.5, 0.4014], ["N", 0.6667, 0.8333, 0.4014], ["N", 0.5, 0.0, 0.4014], ["N", 0.6667, 0.3333, 0.4014], ["N", 0.8333, 0.6667, 0.4014], ["N", 0.8333, 0.1667, 0.4014], ["Ga", 0.0, 0.5, 0.3614], ["Ga", 0.1667, 0.8333, 0.3614], ["Ga", 0.0, 0.0, 0.3614], ["Ga", 0.1667, 0.3333, 0.3614], ["Ga", 0.3333, 0.6667, 0.3614], ["Ga", 0.3333, 0.1667, 0.3614], ["Ga", 0.5, 0.5, 0.3614], ["Ga", 0.6667, 0.8333, 0.3614], ["Ga", 0.5, 0.0, 0.3614], ["Ga", 0.6667, 0.3333, 0.3614], ["Ga", 0.8333, 0.6667, 0.3614], ["Ga", 0.8333, 0.1667, 0.3614], ["N", 0.1667, 0.6667, 0.3483], ["N", 0.3333, 1.0, 0.3483], ["N", 0.1667, 0.1667, 0.3483], ["N", 0.3333, 0.5, 0.3483], ["N", 0.5, 0.8333, 0.3483], ["N", 0.5, 0.3333, 0.3483], ["N", 0.6667, 0.6667, 0.3483], ["N", 0.8333, 1.0, 0.3483], ["N", 0.6667, 0.1667, 0.3483], ["N", 0.8333, 0.5, 0.3483], ["N", 0.0, 0.8333, 0.3483], ["N", 1.0, 0.3333, 0.3483], ["H", 0.3333, 1.0, 0.3274], ["H", 0.1667, 0.1667, 0.3274], ["H", 0.3333, 0.5, 0.3274], ["H", 0.5, 0.8333, 0.3274], ["H", 0.6667, 0.6667, 0.3274], ["H", 0.6667, 0.1667, 0.3274], ["H", 0.8333, 0.5, 0.3274], ["H", 0.0, 0.8333, 0.3274], ["H", 1.0, 0.3333, 0.3274], ["Ga", 0.0015, 0.4952, 0.9987], ["Ga", 0.1729, 0.8307, 0.9954], ["Ga", 0.001, 0.9961, 0.0064], ["Ga", 0.169, 0.3345, 0.9989], ["Ga", 0.356, 0.6701, 0.9977], ["Ga", 0.3338, 0.1679, 0.9967], ["Ga", 0.5073, 0.5241, 0.9992], ["Ga", 0.6542, 0.815, 0.0006], ["Ga", 0.5016, 0.0063, 0.9989], ["Ga", 0.6708, 0.3411, 0.0085], ["Ga", 0.8381, 0.6714, 0.0003], ["Ga", 0.8363, 0.1624, 0.0005], ["N", 0.1756, 0.6621, 0.0105], ["N", 0.3354, 0.005, 0.012], ["N", 0.1683, 0.1667, 0.0124], ["N", 0.333, 0.4974, 0.0136], ["N", 0.5033, 0.8435, 0.0138], ["N", 0.5006, 0.3422, 0.0108], ["N", 0.6758, 0.6668, 0.0163], ["N", 0.8283, 0.9892, 0.0129], ["N", 0.6713, 0.1716, 0.0134], ["N", 0.8412, 0.506, 0.014], ["N", 0.008, 0.8331, 0.0134], ["N", 0.0016, 0.3297, 0.0133], ["Ga", 0.1691, 0.6664, 0.0511], ["Ga", 0.3328, 0.9999, 0.0517], ["Ga", 0.1686, 0.1687, 0.053], ["Ga", 0.3328, 0.5004, 0.0529], ["Ga", 0.4992, 0.8342, 0.0531], ["Ga", 0.497, 0.3347, 0.0528], ["Ga", 0.6677, 0.6665, 0.0544], ["Ga", 0.8309, 0.9976, 0.0534], ["Ga", 0.6665, 0.1646, 0.0537], ["Ga", 0.8371, 0.5034, 0.0539], ["Ga", 0.0016, 0.8316, 0.0533], ["Ga", 0.001, 0.3338, 0.0527], ["N", 0.0, 0.5, 0.0662], ["N", 0.1667, 0.8333, 0.0662], ["N", 0.0, 0.0, 0.0662], ["N", 0.1667, 0.3333, 0.0662], ["N", 0.3333, 0.6667, 0.0662], ["N", 0.3333, 0.1667, 0.0662], ["N", 0.5, 0.5, 0.0662], ["N", 0.6667, 0.8333, 0.0662], ["N", 0.5, 0.0, 0.0662], ["N", 0.6667, 0.3333, 0.0662], ["N", 0.8333, 0.6667, 0.0662], ["N", 0.8333, 0.1667, 0.0662], ["Ga", 0.0, 0.5, 0.1062], ["Ga", 0.1667, 0.8333, 0.1062], ["Ga", 0.0, 0.0, 0.1062], ["Ga", 0.1667, 0.3333, 0.1062], ["Ga", 0.3333, 0.6667, 0.1062], ["Ga", 0.3333, 0.1667, 0.1062], ["Ga", 0.5, 0.5, 0.1062], ["Ga", 0.6667, 0.8333, 0.1062], ["Ga", 0.5, 0.0, 0.1062], ["Ga", 0.6667, 0.3333, 0.1062], ["Ga", 0.8333, 0.6667, 0.1062], ["Ga", 0.8333, 0.1667, 0.1062], ["N", 0.1667, 0.6667, 0.1193], ["N", 0.3333, 1.0, 0.1193], ["N", 0.1667, 0.1667, 0.1193], ["N", 0.3333, 0.5, 0.1193], ["N", 0.5, 0.8333, 0.1193], ["N", 0.5, 0.3333, 0.1193], ["N", 0.6667, 0.6667, 0.1193], ["N", 0.8333, 1.0, 0.1193], ["N", 0.6667, 0.1667, 0.1193], ["N", 0.8333, 0.5, 0.1193], ["N", 0.0, 0.8333, 0.1193], ["N", 1.0, 0.3333, 0.1193], ["Ga", 0.1667, 0.6667, 0.1593], ["Ga", 0.3333, 1.0, 0.1593], ["Ga", 0.1667, 0.1667, 0.1593], ["Ga", 0.3333, 0.5, 0.1593], ["Ga", 0.5, 0.8333, 0.1593], ["Ga", 0.5, 0.3333, 0.1593], ["Ga", 0.6667, 0.6667, 0.1593], ["Ga", 0.8333, 1.0, 0.1593], ["Ga", 0.6667, 0.1667, 0.1593], ["Ga", 0.8333, 0.5, 0.1593], ["Ga", 0.0, 0.8333, 0.1593], ["Ga", 1.0, 0.3333, 0.1593], ["N", 0.0, 0.5, 0.1724], ["N", 0.1667, 0.8333, 0.1724], ["N", 0.0, 0.0, 0.1724], ["N", 0.1667, 0.3333, 0.1724], ["N", 0.3333, 0.6667, 0.1724], ["N", 0.3333, 0.1667, 0.1724], ["N", 0.5, 0.5, 0.1724], ["N", 0.6667, 0.8333, 0.1724], ["N", 0.5, 0.0, 0.1724], ["N", 0.6667, 0.3333, 0.1724], ["N", 0.8333, 0.6667, 0.1724], ["N", 0.8333, 0.1667, 0.1724], ["Ga", 0.0, 0.5, 0.2125], ["Ga", 0.1667, 0.8333, 0.2125], ["Ga", 0.0, 0.0, 0.2125], ["Ga", 0.1667, 0.3333, 0.2125], ["Ga", 0.3333, 0.6667, 0.2125], ["Ga", 0.3333, 0.1667, 0.2125], ["Ga", 0.5, 0.5, 0.2125], ["Ga", 0.6667, 0.8333, 0.2125], ["Ga", 0.5, 0.0, 0.2125], ["Ga", 0.6667, 0.3333, 0.2125], ["Ga", 0.8333, 0.6667, 0.2125], ["Ga", 0.8333, 0.1667, 0.2125], ["N", 0.1667, 0.6667, 0.2256], ["N", 0.3333, 1.0, 0.2256], ["N", 0.1667, 0.1667, 0.2256], ["N", 0.3333, 0.5, 0.2256], ["N", 0.5, 0.8333, 0.2256], ["N", 0.5, 0.3333, 0.2256], ["N", 0.6667, 0.6667, 0.2256], ["N", 0.8333, 1.0, 0.2256], ["N", 0.6667, 0.1667, 0.2256], ["N", 0.8333, 0.5, 0.2256], ["N", 0.0, 0.8333, 0.2256], ["N", 1.0, 0.3333, 0.2256], ["H", 0.3333, 1.0, 0.2464], ["H", 0.1667, 0.1667, 0.2464], ["H", 0.3333, 0.5, 0.2464], ["H", 0.5, 0.8333, 0.2464], ["H", 0.6667, 0.6667, 0.2464], ["H", 0.6667, 0.1667, 0.2464], ["H", 0.8333, 0.5, 0.2464], ["H", 0.0, 0.8333, 0.2464], ["H", 1.0, 0.3333, 0.2464], ["O", 0.7685, 0.6089, 0.786], ["Lu", 0.8472, 0.2147, 0.7466], ["La", 0.0169, 0.9771, 0.8939], ["La", 0.645, 0.764, 0.8519], ["La", 0.8179, 0.9787, 0.6947], ["La", 0.9156, 0.6057, 0.7517], ["O", 0.3326, 0.657, 0.6149], ["La", 0.22, 0.1447, 0.6989], ["O", 0.1648, 0.2374, 0.8379], ["O", 0.6749, 0.5723, 0.851], ["O", 0.5961, 0.8578, 0.677], ["La", 0.7326, 0.4792, 0.6365], ["Lu", 0.279, 0.2887, 0.9291], ["O", 0.7582, 0.2846, 0.7813], ["O", 0.4703, 0.9174, 0.9034], ["O", 0.4884, 0.8325, 0.7785], ["O", 0.1177, 0.8303, 0.8993], ["O", 0.8848, 0.5014, 0.8309], ["N", 0.7688, 0.3214, 0.6613], ["O", 0.8195, 0.676, 0.9639], ["La", 0.979, 0.3611, 0.6828], ["O", 0.541, 0.5279, 0.6117], ["O", 0.4363, 0.4817, 0.7672], ["N", 0.9224, 0.8057, 0.7247], ["O", 0.941, 0.4459, 0.9632], ["N", 0.3854, 0.0577, 0.6819], ["O", 0.7405, 0.9485, 0.7443], ["O", 0.203, 0.1051, 0.7466], ["N", 0.2315, 0.9172, 0.835], ["O", 0.6297, 0.2805, 0.6098], ["La", 0.6254, 0.714, 0.7774], ["O", 0.1741, 0.8339, 0.6147], ["O", 0.1923, 0.5744, 0.848], ["La", 0.2367, 0.9674, 0.783], ["O", 0.7334, 0.5032, 0.9204], ["O", 0.5104, 0.8924, 0.8434], ["La", 0.5681, 0.4053, 0.8865], ["O", 0.5369, 0.2351, 0.8522], ["O", 0.0011, 0.1725, 0.7201], ["N", 0.0975, 0.7103, 0.7838], ["Lu", 0.1338, 0.6318, 0.6258], ["O", 0.1722, 0.3364, 0.9616], ["O", 0.9434, 0.1606, 0.7804], ["La", 0.383, 0.0565, 0.6348], ["O", 0.9174, 0.9087, 0.8532], ["Lu", 0.3751, 0.3923, 0.6406], ["La", 0.6376, 0.1171, 0.8747], ["O", 0.2696, 0.145, 0.8938], ["N", 0.1662, 0.8195, 0.9583], ["Lu", 0.0548, 0.1304, 0.637], ["O", 0.1749, 0.3015, 0.6618], ["Lu", 0.6037, 0.2421, 0.6918], ["N", 0.9743, 0.1743, 0.5989], ["O", 0.4561, 0.0616, 0.7591], ["O", 0.5714, 0.0053, 0.6139], ["O", 0.3373, 0.1836, 0.9593], ["La", 0.9631, 0.3778, 0.8071], ["O", 0.0277, 0.9863, 0.6689], ["O", 0.0132, 0.9459, 0.7929], ["La", 0.6115, 0.759, 0.635], ["O", 0.438, 0.5806, 0.6639], ["Lu", 0.6521, 0.6368, 0.937], ["La", 0.3482, 0.7195, 0.6795], ["N", 0.1007, 0.6131, 0.6687], ["La", 0.9834, 0.769, 0.682], ["La", 0.6384, 0.0349, 0.8059], ["Lu", 0.3109, 0.1385, 0.8448], ["La", 0.3298, 0.9966, 0.9296], ["La", 0.689, 0.2826, 0.9434], ["O", 0.5245, 0.0347, 0.9618], ["O", 0.457, 0.4761, 0.9178], ["La", 0.2291, 0.4453, 0.7415], ["O", 0.0787, 0.2212, 0.9085], ["N", 0.5264, 0.6799, 0.9721], ["La", 0.5708, 0.5507, 0.6996], ["O", 0.3588, 0.366, 0.7157], ["O", 0.646, 0.4083, 0.7211], ["Lu", 0.9903, 0.3047, 0.9377], ["O", 0.5409, 0.2107, 0.9101], ["O", 0.8739, 0.1311, 0.6559], ["N", 0.7814, 0.1862, 0.9132], ["N", 0.2773, 0.1865, 0.616], ["La", 0.9928, 0.6407, 0.9316], ["O", 0.7033, 0.1416, 0.7132], ["O", 0.9873, 0.422, 0.7322], ["La", 0.655, 0.4057, 0.816], ["La", 0.6561, 0.9546, 0.9344], ["Lu", 0.9755, 0.0077, 0.7539], ["La", 0.9643, 0.7386, 0.8233], ["La", 0.294, 0.6966, 0.8062], ["O", 0.5234, 0.3689, 0.6646], ["La", 0.4586, 0.2821, 0.7549], ["O", 0.7347, 0.8884, 0.8114], ["O", 0.3708, 0.6671, 0.7223], ["O", 0.8328, 0.1339, 0.9642], ["Lu", 0.3271, 0.4017, 0.8082], ["Lu", 0.956, 0.0674, 0.8213], ["O", 0.4775, 0.6114, 0.8185], ["La", 0.2765, 0.7939, 0.8702], ["O", 0.9477, 0.4597, 0.61], ["O", 0.0564, 0.4812, 0.909], ["N", 0.8443, 0.1814, 0.8391], ["O", 0.1935, 0.4643, 0.788], ["La", 0.0526, 0.3567, 0.8718], ["N", 0.3972, 0.2468, 0.8039], ["O", 0.7434, 0.8187, 0.912], ["La", 0.5138, 0.9286, 0.7342], ["O", 0.7929, 0.8494, 0.6016], ["O", 0.7519, 0.6776, 0.6638], ["Lu", 0.7718, 0.1965, 0.627]]}, "definitions": "The barrier for holes is the channel's valence edge less the insulator's, and that for electrons is the insulator's conduction edge less the channel's. By our own rule, the glass's valence edge passes over one filled level for every 20 anions, which in oxides usually puts it 0.2 to 0.7 eV under the highest, and with nitrogen can put it further. Its conduction edge passes over up to as many empty levels that are spread over fewer than ten atoms.", "run_times": ["r²SCAN and HSE06 on the channel's crystal (4 atoms): 11 s on 16 vCPUs (Intel Xeon).", "melt, quench and vibrations of the glass with PET-MAD, 6 runs (95 atoms): 1,279 to 1,989 s each on 4 vCPUs (AMD EPYC).", "r²SCAN relaxation of the glass in the DFT code, 6 runs (95 atoms): 435 to 1,860 s each on 16 vCPUs (Intel Xeon).", "levels of the glass in the DFT code, once with HSE06 and twice with dielectric-dependent PBE0, 6 runs (95 atoms): 845 to 1,136 s each on 16 vCPUs (Intel Xeon).", "melt and quench of the insulator on the channel with PET-MAD, 10 runs (278 atoms): 510 to 1,710 s each on 16 vCPUs (AMD EPYC, Intel Xeon).", "r²SCAN relaxation of the stack in the DFT code, 10 runs (368 atoms): 792 to 2,317 s each on 16 vCPUs (Intel Xeon)."]}